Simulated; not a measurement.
{"formula": "CdZn7Se8", "space_group": "F-43m", "property": "point defect", "of": {"defect": "F on Se's site", "site": ["Se", "16e", 0.8692, 0.8692, 0.8692]}, "method": {"name": "r²SCAN supercell at one k-point, searched from several starting structures in PBEsol, corrected for its size, and set against HSE06's band edges", "program": "VASP 6.6.1, with our DFT code for the band edges and the permittivity, and pydefect 0.10.1 for the correction", "known_error": "Twenty donors' levels were 0.15 eV from measured ones on average, but the seven deeper than 0.1 eV were 0.4 off and the worst 1.4; formation energies were 0.5 eV off for Schottky and Frenkel pairs, nearly all in halides, and a like calculation of neutral oxygen vacancies was 0.8 eV off."}, "notes": ["Only the nearest neighbours are listed, so longer bonds may be left out.", "The remaining notes are on the crystal's structure and ground state.", "The gap in r²SCAN is typically 20 to 30% too narrow, by our tests."], "caution": "Some of these results are doubtful; see the notes after them.", "structure": {"cell": {"a": 11.452}, "sites": [["Cd", "4a", 0, 0, 0], ["Zn", "4b", 0.5, 0.5, 0.5], ["Zn", "24g", 0.0007, 0.25, 0.25], ["Se", "16e", 0.3749, 0.3749, 0.3749], ["Se", "16e", 0.8692, 0.8692, 0.8692]], "relaxed_in": "r²SCAN", "starting_structure": "an ordered model of a disordered alloy, made by putting other elements into a structure from the Materials Project or the Crystallography Open Database and relaxing it with the learned potential PET-OMat"}, "values": {"host_band_gap_eV": 2.21, "stable_charges": [1, -1], "transition_levels": [{"charges": "+1/-1", "above_valence_band_eV": 1.77, "below_conduction_band_eV": 0.44}], "formation_energy_with_fermi_level_at_valence_band_top_eV": {"+1": -0.28, "0": 1.72, "-1": 3.27}, "formation_energy_with_fermi_level_in_mid_gap_eV": 0.82, "growth_for_these_energies": {"favours_the_defect": "most", "chemical_potentials_from_elements_at_0_K_eV": {"F": -3.8, "Se": -1.53}, "in_equilibrium_with": ["the phases into which the crystal would decompose, in its place", "elemental Cd", "solid ZnSe from the Materials Project", "solid ZnF₂ from the Materials Project"]}, "capture_of_a_carrier": {"charge_before": -1, "captures": "hole", "zero_phonon_line_eV": 1.54, "relaxation_energy_eV": 0.49, "mean_phonon_energy_meV": 21, "huang_rhys_factor": 23.7, "classical_barrier_to_nonradiative_capture_eV": 0.56, "emission_peak_if_radiative_eV": 1.05, "emission_width_at_300_K_eV": 0.39}}, "ground_state": {"method": "r²SCAN", "program": "our DFT code", "energy_above_hull_meV_per_atom": 12, "magnetic_order": "none"}, "notes_on_the_results": {"notes": ["Charges from +1 to −1 were calculated, in a supercell of 64 atoms whose images lie 11.5 Å apart. There, at one mean-value k-point, away from Γ, VASP relaxed ten defect structures with PBEsol, and then, with r²SCAN, the best at each charge that the defect held. A relaxation stops, often at its first step in the second functional, once it is predicted to gain under 4 meV more in the first or 8 meV in the second, and that gain is counted. One that runs out of steps may have up to 50 meV left. The size correction (after Kumagai and Oba) uses a static permittivity of 9.6. Of two sites it is on the one that is lowest at a charge of +1, by 0.25 eV in PBEsol. Its other charges were started only there, and on another site its levels may differ.", "Aligned by the mean electrostatic potential, HSE06's valence-band top lies 0.32 eV below r²SCAN's, and its conduction-band bottom 0.21 eV above r²SCAN's, whose gap is 1.68 eV with the supercell's settings. Unless it is said below, a deep level stays put while those edges move, so its depth changes by that edge's shift.", "The level (+1/−1) takes more than one electron at once (negative U), and there the charge 0 lies 0.23 eV higher.", "At a charge of +1, it has 1 Zn at 1.98 Å and 1 Cd at 2.25 Å, where Se had 3 Zn at 2.45 Å and 1 Cd at 2.60 Å, and lies 0.6 Å off the site. At a charge of −1, it has 2 Zn at 2.02 Å and 1 Cd at 2.57 Å, where Se had 3 Zn at 2.45 Å and 1 Cd at 2.60 Å, and lies 1.2 Å off the site, and one Cd atom has moved 1.0 Å towards the defect's site.", "These energies put the crystal 12 meV per atom above its competing phases of other formulas, which is within the functional's error, so it is taken as level with them, which narrows the chemical potentials' range or fixes them.", "At a charge of −1 the defect can capture a hole from the valence-band top, which frees 1.54 eV. The atoms then move, by 4.4 amu^½ Å in mass-weighted distance, and give 0.49 eV to phonons, so the emission peaks at 1.05 eV. Of that relaxation, 0.07 eV is the correction for the cell's size, mostly for the ions' polarisation beyond it. The motion and its forces are only those within the cell. By the forces that set off that motion, the phonons' mean energy is 21 meV, and so the Huang–Rhys factor is 24. That makes the band 0.24 eV wide at half its height in the cold, and 0.39 eV at 300 K. The two states' parabolas cross 0.56 eV up, which is the classical barrier to capture without light. Any error in HSE06's gap passes into these energies. This capture is at the level (0/−1), 1.54 eV above the valence-band top and 0.67 eV below the conduction-band bottom. That isn't among the levels above, since the state at a charge of 0 misses being stable by 0.23 eV where it comes nearest. In that state, with one unpaired electron and 43% of the atoms' spin on one Zn and one Cd, it has 2 Zn at 2.09 Å and 1 Cd at 2.41 Å, where Se had 3 Zn at 2.45 Å and 1 Cd at 2.60 Å, and lies 0.8 Å off the site, and one Cd atom has moved 0.7 Å towards the defect's site. Stiff modes rule the phonons' mean energy, so the Huang–Rhys factor is a lower bound. In our tests in GaN, this method's emission peaks were 0.15 to 0.9 eV too low.", "F₂ is taken as no richer than at 1000 K and 1 bar, and all else is at 0 K. With the Fermi level less than 0.28 eV above the valence-band top its energy is below zero, so it would form until it had pushed the Fermi level back."]}, "run_times": {"this_property": ["Our DFT code, r²SCAN single point (16 atoms, 3×3×3 k-mesh): 6 s on 4 vCPUs (AMD EPYC).", "Our DFT code, HSE06 single point (16 atoms, 3×3×3 k-mesh): 28 s on 16 vCPUs (AMD EPYC).", "Our DFT code, r²SCAN single point with band energies (16 atoms, 4×4×4 k-mesh, bands at 4 k-points): 8 s on 4 vCPUs (AMD EPYC).", "Our DFT code, r²SCAN DFPT Γ-point phonons, permittivity and Born charges with their ground state (16 atoms, 4×4×4 k-mesh, 4×4×4 k-mesh for the density and further k-points of its own for the field's response): 78 s on 16 vCPUs (AMD EPYC).", "pydefect, finite-size charge corrections, 10 runs: 2 to 3 s each on 4 vCPUs, summing to 23 s.", "Its runs, timed or not, include those on the perfect crystal, and any on an element, but not those behind its hull of competing phases."]}}